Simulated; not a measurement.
{"formula": "Sr3AlTi2O9", "space_group": "P-3m1", "property": "magnetic ordering temperature, exchange couplings and magnons", "method": {"name": "r²SCAN linear response, with a classical Monte Carlo", "program": "The DFT code and UppASD 6.0.2"}, "notes": ["These values belong to the calculated collinear order, which may well not be the real one, and another order would have others.", "The spins are turned slightly, with all the electrons free to relax, and the energy is mapped on E = −Σ J e·e over pairs of unit vectors, so a positive J favours parallel spins.", "The Curie–Weiss temperature is much rougher than an ordering temperature, and can have the wrong sign where couplings compete.", "A coupling's neighbours are the number of such pairs that an atom of its first site has, on average.", "An element's sites are numbered as they come in the structure.", "The remaining notes are on the crystal's structure and ground state.", "r²SCAN can give a metal moments that are too large, or that the real one lacks, and can choose the wrong order."], "caution": "Some of these results are doubtful; see the notes after them.", "values": {"curie_temperature_K": 40, "mean_field_temperature_K": 65, "curie_weiss_temperature_K": 65, "model_keeps_the_order": true, "magnon_bandwidth_meV": 587, "mean_spins_with_what_they_induce_μB": {"O1": 0.08, "O2": 0.1}, "chief_couplings": [{"pair": "O2–O2", "distance_Å": 2.69, "neighbours": 4, "J_meV": 1.73}, {"pair": "O2–O2", "distance_Å": 2.77, "neighbours": 2, "J_meV": 2.04}, {"pair": "O2–O2", "distance_Å": 3.81, "neighbours": 1, "J_meV": 1.91}, {"pair": "O2–O2", "distance_Å": 3.87, "neighbours": 2, "J_meV": 1.35}, {"pair": "O2–O2", "distance_Å": 4.74, "neighbours": 8, "J_meV": -0.6}, {"pair": "O1–O1", "distance_Å": 2.74, "neighbours": 4, "J_meV": 1.26}, {"pair": "O1–O2", "distance_Å": 2.76, "neighbours": 4, "J_meV": 1.51}, {"pair": "O1–O2", "distance_Å": 3.87, "neighbours": 4, "J_meV": 0.95}, {"pair": "O1–O2", "distance_Å": 3.9, "neighbours": 2, "J_meV": 1.05}]}, "structure": {"cell": {"a": 5.474, "c": 6.707}, "sites": [["Sr", "1a", 0, 0, 0], ["Sr", "2d", "1/3", "2/3", 0.3319], ["Al", "1b", 0, 0, 0.5], ["Ti", "2d", "1/3", "2/3", 0.8232], ["O", "3e", 0.5, 0, 0], ["O", "6i", 0.1644, 0.8356, 0.6635]], "relaxed_in": "r²SCAN", "starting_structure": "a calculated one from the Alexandria database"}, "ground_state": {"method": "r²SCAN", "program": "dft", "energy_above_hull_meV_per_atom": 25, "magnetic_order": "ferromagnetic", "kind_of_order_is_decided_in_this_method": false}, "notes_on_the_results": {"notes": ["No d or f shell in it has a moment of over 0.25 μB, so the model takes the atoms with the largest moments for its spins. Such moments needn't act as rigid spins, so its temperatures may be far off.", "An oxide or a halide without a gap is often a false metal, whose couplings can be far from the real crystal's.", "In this calculation it is a metal.", "All of one atom's couplings add up to: O1 +14.1, O2 +17.9 meV. The model fades them out between 12 and 24 Å, and each sum is of the faded ones, though the chief couplings are given whole.", "In the model this order is stable against every small turn, so no spiral, canting or other order lies lower.", "Moments this small change their size as they turn, which the model leaves out, so the temperatures may be wrong by a factor of two or more. Couplings that oppose this order cancel 50% of those that favour it. The Monte Carlo's figure is sensitive to errors in that share.", "The magnons are from linear spin-wave theory without anisotropy, and the stiffness D of ħω = Dq² is 63 meV Å², the geometric mean of three principal values that run from 51 to 71. That is an exchange stiffness A of 0.12 pJ/m. But the long waves depend too much on distant couplings for that to be given as a value. The higher magnons would be broadened by the electrons' spin flips. The model holds these small moments at a fixed size, so its magnons may be far off.", "The response is on a k-mesh of 486 points, with a smearing of 0.1 eV.", "A metal's distant couplings converge slowly. In our test on 142 metals of up to 16 atoms, by the force theorem, a k-mesh 1.5 times as fine, with the couplings faded out by 36 Å, changed the mean-field temperature by a median 1%. It changed those stiffnesses and magnon speeds that we would give as values by a median 3%, and one in ten by over 14%, and it reversed the order's stability against small turns in 9 of the metals.", "The remaining notes are on the crystal's structure and ground state.", "The magnetic order is undecided, since the lowest states are too close to rank with confidence.", "The ground state's Fermi level lies about 0.4 eV below a gap of about 2.7 eV, with 1 hole between them for every 15 atoms. The crystal's carriers and moments are those of holes in its anions' p bands. A functional without exact exchange spreads such holes too far, and so can a hybrid on the same symmetric structure. A real crystal would probably trap them, on single anions or in bonds between two, and not be a magnetic metal."]}, "run_times": {"this_property": ["r²SCAN single point (15 atoms, 100 k-points, spin-polarised, light settings): 10 s on 4 vCPUs (AMD EPYC).", "r²SCAN single point with exchange couplings (15 atoms, 486 k-points, spin-polarised): 13 min on 8 vCPUs (Intel Xeon).", "UppASD, classical Heisenberg Monte Carlo temperature scan with the model's ground state and spin waves (9 spins and 13,554 couplings per cell, supercells of some thousands of spins): 8.0 min on 4 vCPUs (AMD EPYC).", "Together these used 2.3 vCPU-hours."]}}